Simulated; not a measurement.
{"formula": "Sr4Fe3ReO12", "space_group": "Im-3m", "property": "orbital make-up of the electronic states", "method": {"name": "r²SCAN+U (U = 2.5 eV on Fe), with Löwdin's projections of the states", "program": "our DFT code", "known_error": "In our tests on eleven compounds of Cr to Ni, VASP's U, which acts on other orbitals than our DFT code's, gave the d states 1 to 9 points more of the valence edge, in one made the lowest empty state another band's, and moved the d states' centre up by up to 0.4 eV and the anion's p down by up to 0.6 in the five where those were compared, while another choice of orbitals often changes a share by 10 to 60% of itself."}, "notes": ["Our DFT code projects the states on free atoms' orbitals, made orthogonal by Löwdin's method, and our own script averages over energy, so counts and shares are approximate.", "A shell's centre is the mean energy of the middle 80% of its filled states, over all its element's atoms, and its marks are the means around their 10% and 90% points. Its count includes its share of the bonds, so a formally empty shell has one too.", "What a shell has below the lowest energy that is counted, as in the 2s bands of N, O and F, is left out, so its count can be short.", "Energies are from the valence-band top, and states are counted down to −12 eV. A shell may have gaps between its marks, so its centre is a mean and needn't be a level. Weight in a distant band can pull a mark far out, and the centre too.", "The U lowers the filled states of the shell that it acts on and raises the empty ones, so these figures depend on its size.", "The shares of the highest filled and the lowest empty state are means over any states that are degenerate with them. Those within 0.3 eV can differ, since a flatter band nearby can outweigh that state.", "The rest of the states lies in shells that aren't named, such as most elements' outer s, or in no orbital, as between the atoms. Most metals' empty p shells aren't projected on, so their neighbours' counts and shares take in part of that weight.", "The empty d shell of Sr is projected on for the shares, and not for the counts.", "The d shell of Sr is wide enough to take in part of the neighbours' states, so its weight in the filled states can be too high.", "These states are calculated without spin–orbit coupling, which would split Re 5d.", "The remaining notes are on the crystal's structure and ground state.", "In our tests on oxides, the gap in r²SCAN with a U missed measured ones by 0.5 eV on average, and was about as often too wide as too narrow.", "With spin–orbit coupling a gap in r²SCAN+U is usually too narrow, so it needn't be nearer the real one than the gap without.", "r²SCAN+U can choose the wrong magnetic order, or give one to a crystal that really has none."], "caution": "The crystal's structure or ground state is in some doubt; see the notes after the results.", "values": {"filled_shells": {"Fe 3d": {"electrons_per_atom": 5.7, "centre_eV": -5.85, "lower_mark_eV": -7.2, "upper_mark_eV": -1.9}, "Re 5d": {"electrons_per_atom": 3.8, "centre_eV": -7.27, "lower_mark_eV": -8.2, "upper_mark_eV": -5.2}, "O 2p": {"electrons_per_atom": 5.1, "centre_eV": -3.44, "lower_mark_eV": -7.0, "upper_mark_eV": -1.2}}, "shares_within_0.3_eV_of_the_valence_band_top_percent": {"O 2p": 74, "Fe 3d": 21, "Sr 4d": 1, "the rest": 4}, "shares_within_0.3_eV_of_the_conduction_band_bottom_percent": {"Re 5d": 50, "O 2p": 40, "Sr 4d": 4, "Fe 3d": 3, "the rest": 3}, "shares_of_the_highest_filled_state_percent": {"O 2p": 78, "Fe 3d": 19, "the rest": 3}, "shares_of_the_lowest_empty_state_percent": {"Re 5d": 48, "O 2p": 36, "Fe 3d": 8, "Sr 4d": 6, "the rest": 2}}, "structure": {"cell": {"a": 7.89}, "sites": [["Sr", "8c", 0.25, 0.25, 0.25], ["Fe", "6b", 0, 0.5, 0.5], ["Re", "2a", 0, 0, 0], ["O", "12d", 0.25, 0, 0.5], ["O", "12e", 0.2357, 0, 0]], "relaxed_in": "r²SCAN+U (U = 2.5 eV on Fe)", "starting_structure": "a calculated one from the Materials Project"}, "ground_state": {"method": "r²SCAN+U", "program": "our DFT code", "energy_above_hull_meV_per_atom": 13, "magnetic_order": "antiferromagnetic"}, "notes_on_the_results": {"notes": ["The remaining notes are on the crystal's structure and ground state.", "The ground state's band edges weren't searched for again with spin–orbit coupling, so its gap with that may be too wide."]}, "run_times": {"this_property": ["Our DFT code, r²SCAN+U single point with density of states, 2 runs (40 atoms, 4×4×4 k-mesh, 7×7×7 k-mesh for the density of states, spin-polarised): 48 to 59 s each on 16 vCPUs (Intel Xeon).", "Of these, the runs added for the analysis of the shells (methods run: r²SCAN+U) used 13 vCPU-minutes.", "Of these, the runs added for the analysis of the band edges (methods run: r²SCAN+U) used 16 vCPU-minutes.", "A calculation may also rest on runs that weren't added for it."]}}